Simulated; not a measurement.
{"formula": "Hf", "space_group": "P6/mmm", "property": "plasma frequency and Fermi velocity", "method": {"name": "r²SCAN", "program": "The DFT code and BoltzTraP2 26.3.1", "known_error": "In our tests on 28 metals, its plasma frequencies missed the measured ones by 13% in the median and were mostly too high, most of all in the magnets Fe and FeSn, at 1.7 and 2.6 times the measured."}, "notes": ["BoltzTraP2 interpolated the bands from 1540 irreducible k-points. The sums over the Fermi surface are at 300 K, without spin–orbit coupling. The plasma frequency is Drude's, unscreened. All electrons are taken to have one mean free path λ, which isn't calculated. Correlations that make electrons heavier are left out."], "structure": {"cell": {"a": 4.974, "c": 3.089}, "sites": [["Hf", "1a", 0, 0, 0], ["Hf", "2d", "1/3", "2/3", 0.5]], "relaxed_in": "r²SCAN", "starting_structure": "a calculated one from the Open Quantum Materials Database"}, "values": {"plasma_frequency_eV": 3.54, "rms_fermi_velocity_1e5_m_per_s": 4.02, "resistivity_times_mean_free_path_1e-16_ohm_m2": 16.7, "lowest_plasma_frequency_eV": 3.4, "highest_plasma_frequency_eV": 3.6, "resistivity_times_mean_free_path_along_best_axis_1e-16_ohm_m2": 15.9, "resistivity_times_mean_free_path_along_worst_axis_1e-16_ohm_m2": 18.5}, "ground_state": {"method": "r²SCAN", "program": "dft", "energy_above_hull_meV_per_atom": 34, "magnetic_order": "none"}, "notes_on_the_results": {"notes": ["The plasma frequency is 3.60 eV in the ab plane and 3.40 along c, with a root mean square of 3.54. On their own k-mesh, these sums have 0.65 states per eV and atom at the Fermi level.", "The resistivity times λ is 15.9 × 10⁻¹⁶ Ω m² in the ab plane and 18.5 along c, with a harmonic mean of 16.7.", "The remaining notes are on the crystal's structure and ground state.", "Another structure of this formula, a measured one (COD 1539076) in space group P6_3/mmc, lies 34 meV per atom below the crystal."]}, "run_times": {"this_property": ["r²SCAN single point with band energies, 6 runs (3 atoms, 832 k-points): from 7 s (bands at 320 k-points) to 16 s (bands at 640 k-points) on 4 vCPUs (AMD EPYC), summing to 63 s.", "r²SCAN single point with band energies (3 atoms, 832 k-points, bands at 1,540 k-points): 10 s on 16 vCPUs (AMD EPYC).", "BoltzTraP2, band interpolation and Boltzmann transport, 4 runs (3 atoms): from 5 s (5 bands, 112 irreducible k-points) to 25 s (6 bands, 1,540 irreducible k-points) on 4 vCPUs (AMD EPYC), summing to 45 s.", "Together these used 9.9 vCPU-minutes."]}}